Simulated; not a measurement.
{"formula": "LaFeBN", "space_group": "P4/nmm", "property": "orbital make-up of the electronic states", "method": {"name": "r²SCAN, with Löwdin's projections of the states", "program": "our DFT code", "known_error": "In our tests on 61 crystals, our DFT code and VASP agreed within 0.05 eV on a centre and 1 point on a share nine times in ten, but another choice of orbitals often changes a share by 10 to 60% of itself, and typically moves a centre by 0.1 eV, or by 0.3 for an early metal's d and 0.7 for a metal's p."}, "notes": ["Our DFT code projects the states on free atoms' orbitals, made orthogonal by Löwdin's method, and our own script averages over energy, so counts and shares are approximate.", "A shell's centre is the mean energy of the middle 80% of its filled states, over all its element's atoms, and its marks are the means around their 10% and 90% points. Its count includes its share of the bonds, so a formally empty shell has one too.", "What a shell has below the lowest energy that is counted, as in the 2s bands of N, O and F, is left out, so its count can be short.", "Energies are from the Fermi level, and states are counted down to −12 eV. A shell may have gaps between its marks, so its centre is a mean and needn't be a level. Weight in a distant band can pull a mark far out, and the centre too.", "Densities of states are of both spins, and are converged to about 5%, except beside narrow peaks and in dips. Those at the Fermi level are averaged over about 0.1 eV, so beside a steep edge they take in its tail.", "The rest of the states lies in shells that aren't named, such as most elements' outer s, or in no orbital, as between the atoms. Most metals' empty p shells aren't projected on, so their neighbours' counts and shares take in part of that weight.", "The d shell of La is wide enough to take in part of the neighbours' states, so its weight in the filled states and at the Fermi level can be too high.", "The f shell of La is empty in the free atom, so its count is mixed in from other states, and its weight in the filled states and at the Fermi level depends much on the projection.", "The remaining notes are on the crystal's structure and ground state.", "r²SCAN can give a metal moments that are too large, or that the real one lacks, and can choose the wrong order.", "r²SCAN puts the magnetic metals Cr, Fe and Co too low in energy beside many of their compounds, so this crystal's energy above the hull may be too high."], "structure": {"origin_choice": 2, "cell": {"a": 3.652, "c": 8.02}, "sites": [["La", "2c", 0.25, 0.25, 0.3283], ["Fe", "2a", 0.75, 0.25, 0], ["B", "2c", 0.25, 0.25, 0.8348], ["N", "2c", 0.25, 0.25, 0.6539]], "relaxed_in": "r²SCAN", "starting_structure": "a calculated one from the Alexandria database"}, "values": {"filled_shells": {"La 5d": {"electrons_per_atom": 1.7, "centre_eV": -3.2, "lower_mark_eV": -6.6, "upper_mark_eV": -0.6}, "La 4f": {"electrons_per_atom": 0.2, "centre_eV": -2.41, "lower_mark_eV": -5.7, "upper_mark_eV": -0.4}, "Fe 3d": {"electrons_per_atom": 6.7, "centre_eV": -2.16, "lower_mark_eV": -4.2, "upper_mark_eV": -0.7}, "B 2p": {"electrons_per_atom": 2.2, "centre_eV": -3.82, "lower_mark_eV": -5.8, "upper_mark_eV": -0.9}, "N 2p": {"electrons_per_atom": 3.9, "centre_eV": -3.99, "lower_mark_eV": -6.3, "upper_mark_eV": -1.7}}, "states_at_the_fermi_level_per_eV_per_atom": 0.29, "mean_states_per_eV_per_atom_in_ranges_from_the_fermi_level": {"−1.5 to 0 eV": 0.57, "−0.3 to 0 eV": 0.32, "0 to 0.3 eV": 0.37, "0 to 1.5 eV": 0.43}, "shares_at_the_fermi_level_percent": {"Fe 3d": 30, "B 2p": 25, "La 5d": 20, "N 2p": 12, "La 4f": 5, "the rest": 8}, "states_at_the_fermi_level_per_eV_per_atom_of_its_element": {"La 5d": 0.24, "La 4f": 0.056, "Fe 3d": 0.35, "B 2p": 0.29, "N 2p": 0.13}}, "ground_state": {"method": "r²SCAN", "program": "our DFT code", "energy_above_hull_meV_per_atom": 83, "magnetic_order": "antiferromagnetic"}, "notes_on_the_results": {"notes": ["Within 1.5 eV of the Fermi level the density of states, per eV and atom and averaged over about 0.1 eV, is highest (0.90) at −0.90 eV. Within 1.5 eV of the Fermi level it is lowest (0.24) at +0.45 eV."]}, "run_times": {"this_property": ["Our DFT code, r²SCAN single point with density of states (16 atoms, 300 k-points, 1,296-point k-mesh for the density of states, spin-polarised): 35 s on 16 vCPUs (AMD EPYC)."]}}